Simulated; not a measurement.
{"series": "A molecule breaks one of its bonds on a bare surface (the surface: bare TaC(100))", "what_changes": "the etchant", "about": "These values are gathered from the members' own records, and the series may have further members that aren't given here. A pair of members is compared in the methods that have both. The methods disagree on it if two put it in opposite orders, each by more than any stated margin, and it's otherwise too close to tell if one is within that margin. Signs are counted likewise. A percentage is null where the mean size is within the margin. Agreement between methods doesn't show that they're right.", "quantities": [{"quantity": "the barrier from the lowest earlier minimum on the surface to the saddle, in eV", "methods_and_checks": ["Plane-wave PAW DFT on slabs in the DFT code, with no zero-point terms. A learned potential proposed the structures, r²SCAN+rVV10 converged them, and any other method is a single point on those. This sort of step hasn't been checked against measurements. Where 17 saddles from the same search were set against experiments, mostly for small molecules on silicon and metals, r²SCAN+rVV10's energy from the gas was off by 0.38 eV on average (70% of their mean size), and too low in 16. In a related check of 14 measured bonds of H, O, Cl and I atoms to metals, r²SCAN+rVV10 overbound by a mean 12% (28% in the four with a halogen), where RPBE erred by 5%. RPBE has no dispersion term, so can put a state that dispersion binds, as it does a large adsorbed molecule, far too high. The methods' agreement is therefore also counted without it."], "members": [{"member": "CCl₄", "note": "A path with no barrier was found. "}, {"member": "CF₄", "note": "Its own record lists a doubt.", "r²SCAN+rVV10": 1.0, "rev-vdW-DF2": 0.88, "RPBE": 0.99}, {"member": "ClF₃", "note": "A path with no barrier was found."}, {"member": "Cl₂", "note": "A path with no barrier was found."}, {"member": "HBr", "note": "A path with no barrier was found."}, {"member": "HCl", "note": "A path with no barrier was found."}, {"member": "HF", "note": "Its path leads to F (on 1 Ta) + H (on 1 C), in a form 0.50 eV above the lowest product found in r²SCAN+rVV10. The barrier to that one wasn't calculated.", "r²SCAN+rVV10": 0.05, "rev-vdW-DF2": 0.06, "RPBE": 0.09}, {"member": "NF₃", "note": "A path with no barrier was found."}, {"member": "SF₆", "note": "A path with no barrier was found."}, {"member": "XeF₂", "note": "A path with no barrier was found."}], "agreement": {"margin": 0.03, "all methods but RPBE": {"on_each_member's_sign": {"agree": 2, "disagree": 0}, "on_each_pair's_order": {"agree": 1, "disagree": 0}}, "all methods": {"on_each_member's_sign": {"agree": 2, "disagree": 0}, "on_each_pair's_order": {"agree": 1, "disagree": 0}}, "rev-vdW-DF2 against r²SCAN+rVV10": {"on_each_member's_sign": {"agree": 2, "disagree": 0}, "on_each_pair's_order": {"agree": 1, "disagree": 0}, "mean_difference": -0.055, "mean_absolute_difference_as_percent_of_the_mean_size": 12.4, "mean_absolute_difference_in_changes_between_members_as_percent_of_their_mean_size": 13.7}, "RPBE against r²SCAN+rVV10": {"on_each_member's_sign": {"agree": 2, "disagree": 0}, "on_each_pair's_order": {"agree": 1, "disagree": 0}, "mean_difference": 0.015, "mean_absolute_difference_as_percent_of_the_mean_size": 4.8, "mean_absolute_difference_in_changes_between_members_as_percent_of_their_mean_size": 5.3}}}, {"quantity": "the largest rise on the whole way from the reactants to the products, any desorption included, in eV", "methods_and_checks": ["Plane-wave PAW DFT on slabs in the DFT code, with no zero-point terms. A learned potential proposed the structures, r²SCAN+rVV10 converged them, and any other method is a single point on those. This sort of step hasn't been checked against measurements. Where 17 saddles from the same search were set against experiments, mostly for small molecules on silicon and metals, r²SCAN+rVV10's energy from the gas was off by 0.38 eV on average (70% of their mean size), and too low in 16. In a related check of 14 measured bonds of H, O, Cl and I atoms to metals, r²SCAN+rVV10 overbound by a mean 12% (28% in the four with a halogen), where RPBE erred by 5%. RPBE has no dispersion term, so can put a state that dispersion binds, as it does a large adsorbed molecule, far too high. The methods' agreement is therefore also counted without it."], "members": [{"member": "CCl₄", "note": "No saddle was found. Its own record lists a doubt. ", "r²SCAN+rVV10": 0.0}, {"member": "CF₄", "note": "Its own record lists a doubt.", "r²SCAN+rVV10": 1.0, "rev-vdW-DF2": 0.88, "RPBE": 1.2}, {"member": "ClF₃", "note": "No saddle was found. Its own record lists a doubt.", "r²SCAN+rVV10": 0.0}, {"member": "Cl₂", "note": "No saddle was found. Its path starts with one bond already parted, for which no saddle was located.", "r²SCAN+rVV10": 0.0}, {"member": "HBr", "note": "No saddle was found. Its own record lists a doubt.", "r²SCAN+rVV10": 0.0}, {"member": "HCl", "note": "No saddle was found. Its own record lists a doubt.", "r²SCAN+rVV10": 0.0}, {"member": "HF", "note": "Its path leads to F (on 1 Ta) + H (on 1 C), in a form 0.50 eV above the lowest product found in r²SCAN+rVV10. The barrier to that one wasn't calculated.", "r²SCAN+rVV10": 0.05, "rev-vdW-DF2": 0.06, "RPBE": 0.09}, {"member": "NF₃", "note": "A path with no barrier was found. The rise from the adsorbed complex is unknown."}, {"member": "SF₆", "note": "No saddle was found. Its own record lists a doubt.", "r²SCAN+rVV10": 0.0}, {"member": "XeF₂", "note": "No saddle was found.", "r²SCAN+rVV10": 0.0}], "agreement": {"margin": 0.03, "all methods but RPBE": {"on_each_member's_sign": {"agree": 2, "disagree": 0}, "on_each_pair's_order": {"agree": 1, "disagree": 0}}, "all methods": {"on_each_member's_sign": {"agree": 2, "disagree": 0}, "on_each_pair's_order": {"agree": 1, "disagree": 0}}, "rev-vdW-DF2 against r²SCAN+rVV10": {"on_each_member's_sign": {"agree": 2, "disagree": 0}, "on_each_pair's_order": {"agree": 1, "disagree": 0}, "mean_difference": -0.055, "mean_absolute_difference_as_percent_of_the_mean_size": 12.4, "mean_absolute_difference_in_changes_between_members_as_percent_of_their_mean_size": 13.7}, "RPBE against r²SCAN+rVV10": {"on_each_member's_sign": {"agree": 2, "disagree": 0}, "on_each_pair's_order": {"agree": 1, "disagree": 0}, "mean_difference": 0.12, "mean_absolute_difference_as_percent_of_the_mean_size": 22.9, "mean_absolute_difference_in_changes_between_members_as_percent_of_their_mean_size": 16.8}}}, {"quantity": "the saddle's energy from the gas, in eV", "methods_and_checks": ["Plane-wave PAW DFT on slabs in the DFT code, with no zero-point terms. A learned potential proposed the structures, r²SCAN+rVV10 converged them, and any other method is a single point on those. This sort of step hasn't been checked against measurements. Where 17 saddles from the same search were set against experiments, mostly for small molecules on silicon and metals, r²SCAN+rVV10's energy from the gas was off by 0.38 eV on average (70% of their mean size), and too low in 16. In a related check of 14 measured bonds of H, O, Cl and I atoms to metals, r²SCAN+rVV10 overbound by a mean 12% (28% in the four with a halogen), where RPBE erred by 5%. RPBE has no dispersion term, so can put a state that dispersion binds, as it does a large adsorbed molecule, far too high. The methods' agreement is therefore also counted without it."], "members": [{"member": "CCl₄", "note": "A path with no barrier was found. "}, {"member": "CF₄", "note": "Its own record lists a doubt.", "r²SCAN+rVV10": 0.71, "rev-vdW-DF2": 0.71, "RPBE": 1.2}, {"member": "ClF₃", "note": "A path with no barrier was found."}, {"member": "Cl₂", "note": "A path with no barrier was found."}, {"member": "HBr", "note": "A path with no barrier was found."}, {"member": "HCl", "note": "A path with no barrier was found."}, {"member": "HF", "note": "Its path leads to F (on 1 Ta) + H (on 1 C), in a form 0.50 eV above the lowest product found in r²SCAN+rVV10. The barrier to that one wasn't calculated.", "r²SCAN+rVV10": -0.5, "rev-vdW-DF2": -0.37, "RPBE": -0.02}, {"member": "NF₃", "note": "A path with no barrier was found."}, {"member": "SF₆", "note": "A path with no barrier was found."}, {"member": "XeF₂", "note": "A path with no barrier was found."}], "agreement": {"margin": 0.03, "all methods but RPBE": {"on_each_member's_sign": {"agree": 2, "disagree": 0}, "on_each_pair's_order": {"agree": 1, "disagree": 0}}, "all methods": {"on_each_member's_sign": {"agree": 1, "disagree": 0, "too_close_to_tell": 1}, "on_each_pair's_order": {"agree": 1, "disagree": 0}}, "rev-vdW-DF2 against r²SCAN+rVV10": {"on_each_member's_sign": {"agree": 2, "disagree": 0}, "on_each_pair's_order": {"agree": 1, "disagree": 0}, "mean_difference": 0.065, "mean_absolute_difference_as_percent_of_the_mean_size": 10.7, "mean_absolute_difference_in_changes_between_members_as_percent_of_their_mean_size": 10.7}, "RPBE against r²SCAN+rVV10": {"on_each_member's_sign": {"agree": 1, "disagree": 0, "too_close_to_tell": 1}, "on_each_pair's_order": {"agree": 1, "disagree": 0}, "mean_difference": 0.485, "mean_absolute_difference_as_percent_of_the_mean_size": 80.2, "mean_absolute_difference_in_changes_between_members_as_percent_of_their_mean_size": 0.8}}}, {"quantity": "the reaction energy, in eV", "methods_and_checks": ["Plane-wave PAW DFT on slabs in the DFT code, with no zero-point terms. A learned potential proposed the structures, r²SCAN+rVV10 converged them, and any other method is a single point on those. This sort of step hasn't been checked against measurements. Where 17 saddles from the same search were set against experiments, mostly for small molecules on silicon and metals, r²SCAN+rVV10's energy from the gas was off by 0.38 eV on average (70% of their mean size), and too low in 16. In a related check of 14 measured bonds of H, O, Cl and I atoms to metals, r²SCAN+rVV10 overbound by a mean 12% (28% in the four with a halogen), where RPBE erred by 5%. RPBE has no dispersion term, so can put a state that dispersion binds, as it does a large adsorbed molecule, far too high. The methods' agreement is therefore also counted without it. A member's note names its product. In a plain one just one of the gas's bonds has parted, no halogen has taken the site of one of the surface's anions, and no two of those have bonded. A product that has reacted further can lie far lower, and so doesn't compare with plain ones."], "members": [{"member": "CCl₄", "note": "Its own record lists a doubt. Its path ends as CCl₃ (on 2 Ta) + Cl (on 1 Ta), where the CCl₃ is held only through its Cl, with no bond from its C to the surface. It's to the lowest product found, which is at another bond or site than the path. The path's own is -2.83 eV in r²SCAN+rVV10. The lowest product found with no other bond of the gas parted is CCl₃ (on 3 Ta) + Cl (on 1 Ta). At another site the product's fragments didn't hold, but parted further as DFT relaxed them, for a reaction energy of -4.80 eV in r²SCAN+rVV10.", "r²SCAN+rVV10": -4.04, "rev-vdW-DF2": -3.6, "RPBE": -2.46}, {"member": "CF₄", "note": "Its own record lists a doubt. Its path ends as CF₂ (on 1 Ta) + 2 F (each on 1 Ta). That has reacted further, for -3.18 eV in r²SCAN+rVV10, and the value is to the lowest product found that hasn't. The lowest product found with no other bond of the gas parted is CF₃ (on 2 Ta) + F (on 1 Ta).", "r²SCAN+rVV10": -2.47, "rev-vdW-DF2": -2.23, "RPBE": -1.59}, {"member": "ClF₃", "note": "Its own record lists a doubt. The value isn't for a plain product, since three of the gas's bonds have parted. A separate search gave no usable product with just one of the gas's bonds parted. Its path ends as Cl (on 1 Ta) + 3 F (each on 1 Ta).", "r²SCAN+rVV10": -13.75, "rev-vdW-DF2": -12.6, "RPBE": -11.93}, {"member": "Cl₂", "note": "Its path ends as 2 Cl (each on 1 Ta). It's to the lowest product found, which is at another bond or site than the path. The path's own is -5.33 eV in r²SCAN+rVV10. The lowest product found is another form of 2 Cl (each on 1 Ta).", "r²SCAN+rVV10": -5.44, "rev-vdW-DF2": -4.91, "RPBE": -4.38}, {"member": "HBr", "note": "Its own record lists a doubt. Its path ends as Br (on 1 Ta) + H (on 1 C). It's to the lowest product found, which is at another bond or site than the path. The path's own is -1.54 eV in r²SCAN+rVV10. The lowest product found is Br (on 1 Ta) + H (on 1 Ta).", "r²SCAN+rVV10": -1.95, "rev-vdW-DF2": -1.67, "RPBE": -1.27}, {"member": "HCl", "note": "Its own record lists a doubt. Its path ends as Cl (on 1 Ta) + H (on 1 C). It's to the lowest product found, which is at another bond or site than the path. The path's own is -1.42 eV in r²SCAN+rVV10. The lowest product found is Cl (on 1 Ta) + H (on 1 Ta).", "r²SCAN+rVV10": -1.91, "rev-vdW-DF2": -1.64, "RPBE": -1.26}, {"member": "HF", "note": "Its path ends as F (on 1 Ta) + H (on 1 C). It's to the lowest product found, which is at another bond or site than the path. The path's own is -1.42 eV in r²SCAN+rVV10. The lowest product found is F (on 1 Ta) + H (on 1 Ta).", "r²SCAN+rVV10": -1.92, "rev-vdW-DF2": -1.63, "RPBE": -1.36}, {"member": "NF₃", "note": "Its path ends as F (on 1 Ta) + NF₂ (on 1 Ta). At another site the product's fragments didn't hold, but parted further as DFT relaxed them, for a reaction energy of -7.82 eV in r²SCAN+rVV10.", "r²SCAN+rVV10": -4.45, "rev-vdW-DF2": -4.09, "RPBE": -3.48}, {"member": "SF₆", "note": "Its own record lists a doubt. The value isn't for a plain product, since four of the gas's bonds have parted. A separate search gave no usable product with just one of the gas's bonds parted. Its path ends as 2 F (each on 1 Ta) + SF₄ (on 1 Ta), where S105–F108 is stretched by over a fifth, where the SF₄ is held only through its F, with no bond from its S to the surface. It's to the lowest product found, which has other fragments than the path's end. The path's own is -5.61 eV in r²SCAN+rVV10. The lowest product found in which four of the gas's bonds have parted is 4 F (each on 1 Ta) + SF₂ (on 1 Ta).", "r²SCAN+rVV10": -9.4, "rev-vdW-DF2": -9.13, "RPBE": -8.5}, {"member": "XeF₂", "note": "Its path ends as 2 F (each on 1 Ta) + Xe (resting on 1 Ta). That has reacted further, for -8.07 eV in r²SCAN+rVV10, and the value is to the lowest product found that hasn't. The lowest product found with no other bond of the gas parted is F (on 1 Ta) + XeF (on 1 Ta).", "r²SCAN+rVV10": -4.13, "rev-vdW-DF2": -3.72, "RPBE": -3.31}], "agreement": {"margin": 0.03, "all methods but RPBE": {"on_each_member's_sign": {"agree": 10, "disagree": 0}, "on_each_pair's_order": {"agree": 42, "disagree": 0, "too_close_to_tell": 3}}, "all methods": {"on_each_member's_sign": {"agree": 10, "disagree": 0}, "on_each_pair's_order": {"agree": 42, "disagree": 1, "too_close_to_tell": 2}}, "rev-vdW-DF2 against r²SCAN+rVV10": {"on_each_member's_sign": {"agree": 10, "disagree": 0}, "on_each_pair's_order": {"agree": 42, "disagree": 0, "too_close_to_tell": 3}, "mean_difference": 0.424, "mean_absolute_difference_as_percent_of_the_mean_size": 8.6, "mean_absolute_difference_in_changes_between_members_as_percent_of_their_mean_size": 6.2}, "RPBE against r²SCAN+rVV10": {"on_each_member's_sign": {"agree": 10, "disagree": 0}, "on_each_pair's_order": {"agree": 42, "disagree": 0, "too_close_to_tell": 3}, "mean_difference": 0.992, "mean_absolute_difference_as_percent_of_the_mean_size": 20.1, "mean_absolute_difference_in_changes_between_members_as_percent_of_their_mean_size": 11.1}}}, {"quantity": "the adsorption energy, in eV", "methods_and_checks": ["Plane-wave PAW DFT on slabs in the DFT code, with no zero-point terms. A learned potential proposed the structures, r²SCAN+rVV10 converged them, and any other method is a single point on those. This sort of step hasn't been checked against measurements. Where 17 saddles from the same search were set against experiments, mostly for small molecules on silicon and metals, r²SCAN+rVV10's energy from the gas was off by 0.38 eV on average (70% of their mean size), and too low in 16. In a related check of 14 measured bonds of H, O, Cl and I atoms to metals, r²SCAN+rVV10 overbound by a mean 12% (28% in the four with a halogen), where RPBE erred by 5%. RPBE has no dispersion term, so can put a state that dispersion binds, as it does a large adsorbed molecule, far too high. The methods' agreement is therefore also counted without it."], "members": [{"member": "CF₄", "note": "Its own record lists a doubt.", "r²SCAN+rVV10": -0.29, "rev-vdW-DF2": -0.17, "RPBE": 0.2}, {"member": "HF", "r²SCAN+rVV10": -0.55, "rev-vdW-DF2": -0.43, "RPBE": -0.12}, {"member": "NF₃", "r²SCAN+rVV10": -0.52, "rev-vdW-DF2": -0.37, "RPBE": 0.18}], "agreement": {"margin": 0.03, "all methods but RPBE": {"on_each_member's_sign": {"agree": 3, "disagree": 0}, "on_each_pair's_order": {"agree": 2, "disagree": 0, "too_close_to_tell": 1}}, "all methods": {"on_each_member's_sign": {"agree": 1, "disagree": 2}, "on_each_pair's_order": {"agree": 1, "disagree": 0, "too_close_to_tell": 2}}, "rev-vdW-DF2 against r²SCAN+rVV10": {"on_each_member's_sign": {"agree": 3, "disagree": 0}, "on_each_pair's_order": {"agree": 2, "disagree": 0, "too_close_to_tell": 1}, "mean_difference": 0.13, "mean_absolute_difference_as_percent_of_the_mean_size": 28.7, "mean_absolute_difference_in_changes_between_members_as_percent_of_their_mean_size": 11.5}, "RPBE against r²SCAN+rVV10": {"on_each_member's_sign": {"agree": 1, "disagree": 2}, "on_each_pair's_order": {"agree": 1, "disagree": 0, "too_close_to_tell": 2}, "mean_difference": 0.54, "mean_absolute_difference_as_percent_of_the_mean_size": 119.1, "mean_absolute_difference_in_changes_between_members_as_percent_of_their_mean_size": 103.8}}}]}